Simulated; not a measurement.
{"formula": "Sc3AgGa2", "space_group": "P-3m1", "property": "orbital make-up of the electronic states", "method": {"name": "r²SCAN, with Löwdin's projections of the states", "program": "our DFT code", "known_error": "In our tests on 61 crystals, our DFT code and VASP agreed within 0.05 eV on a centre and 1 point on a share nine times in ten, but another choice of orbitals often changes a share by 10 to 60% of itself, and typically moves a centre by 0.1 eV, or by 0.3 for an early metal's d and 0.7 for a metal's p."}, "notes": ["Our DFT code projects the states on free atoms' orbitals, made orthogonal by Löwdin's method, and our own script averages over energy, so counts and shares are approximate.", "A shell's centre is the mean energy of the middle 80% of its filled states, over all its element's atoms, and its marks are the means around their 10% and 90% points. Its count includes its share of the bonds, so a formally empty shell has one too.", "Energies are from the Fermi level, and states are counted down to −12 eV, or −17 for Sc 3d, Ga 4s and Ga 4p. A shell may have gaps between its marks, so its centre is a mean and needn't be a level. Weight in a distant band can pull a mark far out, and the centre too.", "Densities of states are of both spins, and are converged to about 5%, except beside narrow peaks and in dips. Those at the Fermi level are averaged over about 0.1 eV, so beside a steep edge they take in its tail.", "The rest of the states lies in shells that aren't named, such as most elements' outer s, or in no orbital, as between the atoms. Most metals' empty p shells aren't projected on, so their neighbours' counts and shares take in part of that weight.", "The d shell of Sc is wide enough to take in part of the neighbours' states, so its weight in the filled states and at the Fermi level can be too high."], "values": {"filled_shells": {"Sc 3d": {"electrons_per_atom": 1.9, "centre_eV": -1.87, "lower_mark_eV": -5.6, "upper_mark_eV": -0.2}, "Ag 4d": {"electrons_per_atom": 9.7, "centre_eV": -5.41, "lower_mark_eV": -5.7, "upper_mark_eV": -4.8}, "Ga 4s": {"electrons_per_atom": 1.3, "centre_eV": -6.6, "lower_mark_eV": -8.1, "upper_mark_eV": -3.4}, "Ga 4p": {"electrons_per_atom": 2.7, "centre_eV": -2.35, "lower_mark_eV": -5.3, "upper_mark_eV": -0.7}}, "states_at_the_fermi_level_per_eV_per_atom": 0.61, "mean_states_per_eV_per_atom_in_ranges_from_the_fermi_level": {"−1.5 to 0 eV": 0.55, "−0.3 to 0 eV": 0.56, "0 to 0.3 eV": 0.69, "0 to 1.5 eV": 0.98}, "shares_at_the_fermi_level_percent": {"Sc 3d": 76, "Ga 4p": 13, "Ag 4d": 3, "Ga 4s": 1, "the rest": 7}, "states_at_the_fermi_level_per_eV_per_atom_of_its_element": {"Sc 3d": 0.93, "Ag 4d": 0.1, "Ga 4s": 0.024, "Ga 4p": 0.24}}, "structure": {"cell": {"a": 4.766, "c": 11.696}, "sites": [["Sc", "2c", 0, 0, 0.2463], ["Sc", "2d", "1/3", "2/3", 0.0783], ["Sc", "2d", "1/3", "2/3", 0.581], ["Ag", "2d", "1/3", "2/3", 0.3242], ["Ga", "1a", 0, 0, 0], ["Ga", "1b", 0, 0, 0.5], ["Ga", "2d", "1/3", "2/3", 0.8248]], "relaxed_in": "r²SCAN", "starting_structure": "a calculated one from the Alexandria database"}, "ground_state": {"method": "r²SCAN", "program": "our DFT code", "energy_above_hull_meV_per_atom": 28, "magnetic_order": "none"}, "notes_on_the_results": {"notes": ["Within 1.5 eV of the Fermi level the density of states, per eV and atom and averaged over about 0.1 eV, is highest (1.35) at the upper end of that range. Within 1.5 eV of the Fermi level it is lowest (0.48) at −0.45 eV."]}, "run_times": {"this_property": ["Our DFT code, r²SCAN single point with density of states (12 atoms, 243 k-points, 1,536-point k-mesh for the density of states): 22 s on 16 vCPUs (AMD EPYC)."]}}